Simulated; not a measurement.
{"formula": "RbCaInCl6", "space_group": "P-31c", "property": "Bader charges", "method": {"name": "r²SCAN+rVV10, with Bader's analysis of the density", "program": "our DFT code", "known_error": "In our tests on over 100 crystals, our DFT code's and VASP's mean charges of an element differed by 0.01 e in the median, and by about 0.3 e at most, in perchlorates, where our DFT code's match a calculation with all the electrons."}, "notes": ["A Bader charge is not an oxidation state: in a salt it's usually smaller, and in an alloy it also counts how the atoms share the space.", "Our own script averages the atoms' charges, and gives any maximum of the density on a bond between two like atoms of a non-metal or metalloid to those atoms.", "The remaining notes are on the crystal's structure and ground state.", "The gap of a halide in r²SCAN+rVV10 is typically 25 to 35% too narrow, by our tests."], "structure": {"cell": {"a": 6.881, "c": 13.81}, "sites": [["Rb", "2b", 0, 0, 0], ["Ca", "2c", "1/3", "2/3", 0.25], ["In", "2d", "2/3", "1/3", 0.25], ["Cl", "12i", 0.0216, 0.3825, 0.643]], "relaxed_in": "r²SCAN+rVV10", "starting_structure": "a calculated one from the Alexandria database"}, "values": {"mean_charges_e": {"Rb": 0.89, "Ca": 1.6, "In": 1.76, "Cl": -0.71}, "mean_basin_volumes_Å3": {"Rb": 29.0, "Ca": 13.2, "In": 13.6, "Cl": 35.2}}, "ground_state": {"method": "r²SCAN+rVV10", "program": "our DFT code", "energy_above_hull_meV_per_atom": 23, "magnetic_order": "none"}, "notes_on_the_results": {"notes": ["The basins leave out 6% of the cell, where the density is under 0.001 electrons per bohr³."]}, "run_times": {"this_property": ["Our DFT code, r²SCAN+rVV10 single point with Bader charges (18 atoms, 75 k-points): 12 s on 16 vCPUs (Intel Xeon)."]}}